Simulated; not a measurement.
{"formula": "Cu5Au2Al2", "space_group": "C2/m", "property": "optical response and colour of a metal", "method": {"name": "r²SCAN", "program": "dft", "known_error": "In our tests on 21 metals, its reflectance near 633 nm missed the measured one by 4 percentage points in the median, but by 19 to 28 in copper, TiN and AuAl₂, and in an earlier test by 38 in VN."}, "notes": ["The spectrum is that of independent particles, without local fields or spin–orbit coupling. The free electrons' damping isn't calculated, but taken as 0.1 eV. The transitions between bands are smeared by 0.1 eV, and their lifetimes, which would smooth peaks and dips, are left out.", "A reflectance is a flat surface's at normal incidence, and the colour is that of its mirror reflection in daylight. They and ε are means over polarisations. The film is free-standing and has that mean ε, and the sunlight is AM1.5G. The sphere is far smaller than the wavelength, and a value for a range is a mean over photon energy. The dip is the lowest clear local minimum from 390 to 750 nm, and its place is only rough.", "r²SCAN puts the filled d bands of Cu and Au too high, so any transitions from them begin too low, in a true metal by some tenths of an eV.", "The lowest plasmon is taken as the first energy at which ε₁ rises through zero with an ε₂ under 2, or under 5 if that zero is sharp. The strongest peak of energy loss can lie far higher. Over 8 eV ε₁ often grazes zero, so the plasmon can be many eV wide, and another zero could have counted. Its energy hasn't been tested against measurement."], "values": {"unscreened_plasma_energy_of_free_electrons_eV": 6.34, "least_unscreened_plasma_energy_over_polarisations_eV": 5.36, "polarisation_of_plasmon_and_onset": "in the direction in which the crystal conducts best", "lowest_plasmon_eV": 14.34, "interband_onset_eV": null, "reflectance_percent": {"450 nm": 52, "550 nm": 71, "633 nm": 72, "650 nm": 72}, "permittivity_at_633_nm": {"ε1": -14, "ε2": 14}, "dip_in_reflectance": {"wavelength_nm": 400, "reflectance_percent": 40}, "interband_ε2": {"0.5 eV": 103, "0.75 eV": 67, "1 eV": 33, "1.25 eV": 20, "1.5 eV": 15, "2 eV": 13, "3 eV": 7.2, "5 eV": 5.6}, "plasmonic_quality_−ε1/ε2_at_633_nm": 1.0, "colour_CIELAB": {"L*": 87, "a*": -4, "b*": 16, "C*": 16}, "sunlight_absorbed_by_an_opaque_piece_percent": 26, "daylight_through_a_10_nm_film_percent": 34, "width_of_hyperbolic_range_eV": 0.0, "absorption_of_a_small_sphere_in_water_um2_per_um3": {"400 to 700 nm": 26, "700 to 1350 nm": 3.3}, "mean_interband_ε2_from_800_to_2500_nm": 43}, "structure": {"cell": {"a": 8.643, "b": 4.128, "c": 7.211, "beta": 105.19}, "sites": [["Cu", "2a", 0, 0, 0], ["Cu", "4i", 0.2348, 0, 0.3973], ["Cu", "4i", 0.3058, 0, 0.071], ["Au", "4i", 0.0942, 0, 0.69], ["Al", "4i", 0.4083, 0, 0.7638]], "relaxed_in": "r²SCAN", "starting_structure": "a calculated one from the Alexandria database"}, "ground_state": {"method": "r²SCAN", "program": "dft", "energy_above_hull_meV_per_atom": 76, "magnetic_order": "none"}, "notes_on_the_results": {"notes": ["The free electrons' plasma energy is 6.34 eV (7.1 along b, 6.5 perpendicular to the bc plane and 5.4 along c). The plasmon is given for light polarised in the direction in which the crystal conducts best. With the transitions between bands, the lowest plasmon lies at 14.34 eV, where that polarisation's ε₁ rises through zero and ε₂, with the free electrons' part, is 1.4.", "Up to 8 eV, the mean ε₂ of the transitions between bands has a local peak of 10 at 3.6 eV. For light polarised in the direction in which the crystal conducts best, the ε₂ of the transitions between bands is already over 1 at 0.3 eV, the lowest energy that is looked at, so no onset is given. A clear window, in which it stays under 1 just above the plasmon, is looked for only where the plasmon lies under 5 eV.", "At 633 nm, by axis, ε is −19 + 13i at 46° from c, −14 + 12i along b and −8.4 + 17i at 31° from a. Depending on the polarisation, the reflectance runs from 63 to 79%, a contrast of 17 points by the unrounded values.", "Between 0.5 and 5 eV, a small sphere of it in water absorbs with its most prominent peak at 2.82 eV, where its cross-section for each volume is 46 μm² per μm³ and ε is −3.3 + 6.0i for the polarisation that absorbs most. By 5 eV that cross-section has risen further, to 92. The sphere's plasmon needs ε₁ near −3.5 and a small ε₂.", "From 3.02 eV to 3.65 eV, ε₁ is negative for one polarisation and positive for another. But to count as hyperbolic it has to be larger in size than ε₂ in both, and no such range is 0.05 eV wide. Within that stretch it comes nearest at 3.24 eV, where ε is −1.6 + 10i nearly perpendicular to the bc plane and 1.1 + 8.6i at 5° from c."]}, "run_times": {"this_property": ["r²SCAN single point with independent-particle optics (9 atoms, 480 k-points, 240-point k-mesh for the optics, 111 bands, k·p interpolation between the k-points): 3.7 min on 4 vCPUs (Intel Xeon)."]}}